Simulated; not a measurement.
{"formula": "FeGe", "space_group": "P6/mmm", "property": "band gap", "method": {"name": "HSE06, without phonons or spin–orbit coupling", "program": "dft", "known_error": "In our tests HSE06 closed several narrow gaps, of up to 0.3 eV, and an optical one of 0.75 eV. A zero can also be false where the real crystal has a lower symmetry."}, "notes": ["The remaining notes are on the crystal's structure and ground state.", "r²SCAN puts the magnetic metals Cr, Fe and Co too low in energy beside many of their compounds, so one that has been made can seem unstable, most of all where that element is among its competing phases.", "r²SCAN can give a metal moments that are too large, or that the real one lacks, and can choose the wrong order."], "caution": "The crystal's structure or ground state is in some doubt; see the notes after the results.", "structure": {"cell": {"a": 4.986, "c": 4.087}, "sites": [["Fe", "3f", 0.5, 0, 0], ["Ge", "1a", 0, 0, 0], ["Ge", "2d", "1/3", "2/3", 0.5]], "relaxed_in": "r²SCAN", "starting_structure": "a calculated one from the Materials Project"}, "values": {"band_gap_eV": 0.0}, "measured": ["Measured: band gap 0 eV (hexagonal kagome (CoSn type), metallic, no gap)."], "ground_state": {"method": "r²SCAN", "program": "dft", "energy_above_hull_meV_per_atom": 58, "band_gap_eV": 0.0, "magnetic_order": "antiferromagnetic", "kind_of_order_is_decided_in_this_method": false}, "notes_on_the_results": {"notes": ["The remaining notes are on the crystal's structure and ground state.", "The magnetic order is undecided, since the lowest states are too close to rank with confidence."]}, "run_times": {"this_property": ["HSE06 single point with band energies (12 atoms, 144 k-points, bands at 7 k-points, spin-polarised): 4.2 min on 16 vCPUs (AMD EPYC).", "HSE06 single point (12 atoms, 144 k-points, spin-polarised): 2.3 min on 16 vCPUs (AMD EPYC).", "Together these used 1.8 vCPU-hours."]}}